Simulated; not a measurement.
{"formula": "KCoF3", "space_group": "Pm-3m", "property": "the elastic constants, and the bulk, shear and Young's moduli", "method": {"name": "small strains, starting from the crystal as relaxed in r²SCAN+D4", "program": "our DFT code", "run_in": "r²SCAN+D4", "as_run": ["Our DFT code strained the relaxed crystal, in r²SCAN+D4."], "in_general": "The cell is strained slightly along each independent direction, its atoms are relaxed, and the elastic constants are read from the stresses, in the ground state's own method and magnetic order. The moduli are Hill's means for a dense polycrystal at 0 K. They say how a perfect crystal gives at first, and nothing of when it yields or breaks. Our DFT code, VASP or ABINIT gives the forces and stresses, and our own scripts fit the constants to them. Outside our DFT code they also relax the atoms, and they correct VASP's stress for its cutoff."}, "notes": ["Our DFT code strained the relaxed crystal, in r²SCAN+D4."], "structure": {"cell": {"a": 4.044}, "sites": [["K", "1a", 0, 0, 0], ["Co", "1b", 0.5, 0.5, 0.5], ["F", "3c", 0, 0.5, 0.5]], "relaxed_in": "r²SCAN+D4", "starting_structure": "a measured one from the Crystallography Open Database"}, "values": {"bulk_modulus_in_GPa": null, "shear_modulus_in_GPa": null, "Young's_modulus_in_GPa": null}, "notes_on_the_results": {"notes": ["Stiffness: no result. This state's structure is not its own minimum, so it has no elastic constants."]}}